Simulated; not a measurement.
{"formula": "Fe5CoPt4", "space_group": "Pmmm", "property": "magnetic ground state among collinear orders", "method": {"name": "r²SCAN", "program": "dft", "known_error": "On metals of V to Ni other than oxides and halides in our tests, it told rightly whether a magnet has a net moment or is an antiferromagnet in 82 of 96, made strong magnets' net moments 14% too large on average, and gave moments to 13 of 22 that have no magnetic order. Its competing phases and elements may have used any of our builds. Put on one zero, their energies agreed within 0.13 meV per atom in nine of ten, but about one magnetic run in fifty ended in another state."}, "notes": ["The moments are spins alone, and a site's is that within a sphere whose radius is about 0.4 of its atom's shortest bond.", "A label such as Fe1 counts that element's sites, in the structure's order.", "The values with spin–orbit coupling rest on a further run, with no atom moved and the spins started along c. All the others leave it out.", "Moments that are too large can reverse the polarisation's sign, as they do in iron.", "r²SCAN puts the magnetic metals Cr, Fe and Co too low in energy beside many of their compounds, so one that has been made can seem unstable, most of all where that element is among its competing phases.", "In our tests r²SCAN made most magnetic metals' net moments too large, a few by over half. A weak moment can be several times too large, and even a large one may not be real."], "caution": "Some of these results are doubtful; see the notes after them.", "structure": {"cell": {"a": 2.747, "b": 3.594, "c": 13.674}, "sites": [["Fe", "1a", 0, 0, 0], ["Fe", "2q", 0, 0, 0.2059], ["Fe", "2q", 0, 0, 0.4103], ["Co", "1h", 0.5, 0.5, 0.5], ["Pt", "2t", 0.5, 0.5, 0.1018], ["Pt", "2t", 0.5, 0.5, 0.3063]], "relaxed_in": "r²SCAN", "starting_structure": "a calculated one from the Alexandria database"}, "values": {"magnetic_order": "ferromagnetic", "kind_of_order_is_decided_in_this_method": true, "net_moment_μB_per_formula_unit": 19.11, "magnetisation_T": 1.65, "site_moments_μB": {"Fe1": 3.31, "Fe2": 3.29, "Fe3": 3.15, "Co": 1.92, "Pt1": 0.44, "Pt2": 0.4}, "spin_polarisation_at_fermi_level_percent": -62, "with_spin_orbit": {"sizes_of_spin_moments_μB": {"Fe": {"from": 3.16, "to": 3.31}, "Co": 1.92, "Pt": 0.43}, "net_spin_moment_μB_per_formula_unit": 19.16}, "without_it_on_the_same_k_points": {"sizes_of_spin_moments_μB": {"Fe": {"from": 3.16, "to": 3.32}, "Co": 1.93, "Pt": 0.43}, "net_spin_moment_μB_per_formula_unit": 19.24}, "list_of_orders": [{"order": "parallel spins", "energy_meV_per_magnetic_atom": 0}, {"order": "spins opposed in none of the Fe3–Fe3 pairs at 2.45 Å, none of the Co–Fe3 pairs at 2.57 Å, none of the Fe2–Fe3 pairs at 2.79 Å and all of the Fe1–Fe2 pairs at 2.82 Å", "energy_meV_per_magnetic_atom": 11.0}, {"order": "spins opposed in none of the Fe3–Fe3 pairs at 2.45 Å, none of the Co–Fe3 pairs at 2.57 Å, none of the Fe2–Fe3 pairs at 2.79 Å and half of the Fe1–Fe2 pairs at 2.82 Å", "energy_meV_per_magnetic_atom": 16.8}, {"order": "spins opposed in all of the Fe3–Fe3 pairs at 2.45 Å, half of the Co–Fe3 pairs at 2.57 Å, all of the Fe2–Fe3 pairs at 2.79 Å and all of the Fe1–Fe2 pairs at 2.82 Å (1.2 μB on Co)", "energy_meV_per_magnetic_atom": 124}]}, "ground_state": {"method": "r²SCAN", "program": "dft", "energy_above_hull_meV_per_atom": 51}, "notes_on_the_results": {"notes": ["By their coarse meshes of k-points, the list's energies can be several meV off.", "The polarisation is averaged over about 0.1 eV, and is negative since it favours the minority spin.", "This is the lowest state found from 35 collinear starts. The list's distances and energies, per Fe or Co atom, are from rougher runs with fewer k-points, on the structure relaxed from parallel spins. With the two compared states relaxed and with the full k-points, the best other state lies 7.0 meV per Fe or Co atom higher. The list leaves out further states, from +26 up."]}}